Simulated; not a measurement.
{"formula": "Mg3SeS2", "space_group": "Cc", "property": "infrared spectrum", "method": {"name": "r²SCAN, from the harmonic vibrations at Γ and the Born charges", "program": "dft", "known_error": "In our tests of r²SCAN on 200 measured infrared and Raman lines of 41 crystals, half of the frequencies were within 1.6% and nine in ten within 7%, soft ones worst, but no intensity was compared with a measurement."}, "notes": ["By symmetry, the optical modes are 16A′ + 17A″, seen in both Raman and infrared spectra.", "Only a few kinds of bond are examined in naming a mode's motion, so it may also stretch others.", "The lines are at their harmonic, transverse frequencies. Stability away from Γ wasn't calculated. Intensities are areas, averaged over directions and for a mole of the formula as it's written. A relative one has the largest as 100. Brackets give the direction of the field that is absorbed. Only the main shares of the kinetic energy are given.", "The remaining notes are on the crystal's structure and ground state.", "The gap in r²SCAN is typically 20 to 30% too narrow, by our tests."], "caution": "Some of these results are doubtful; see the notes after them.", "values": {"infrared_active_lines": 33, "strongest_line_cm-1": 326, "its_intensity_km_per_mol": 421, "total_intensity_km_per_mol": 2112, "highest_polar_longitudinal_frequency_cm-1": 411, "lines": [{"frequency_cm-1": 71, "symmetry": "A″ (∥ b)", "relative_intensity": 0, "raman_active": true, "kinetic_energy": "Se 53%, Mg 29%, S 17%"}, {"frequency_cm-1": 73, "symmetry": "A′ (⊥ b)", "relative_intensity": 0, "raman_active": true, "kinetic_energy": "Se 46%, Mg 31%, S 23%"}, {"frequency_cm-1": 92, "symmetry": "A″ (∥ b)", "relative_intensity": 0, "raman_active": true, "kinetic_energy": "Se 51%, Mg 30%, S 19%"}, {"frequency_cm-1": 102, "symmetry": "A′ (⊥ b)", "relative_intensity": 0, "raman_active": true, "kinetic_energy": "Mg 37%, Se 32%, S 31%"}, {"frequency_cm-1": 116, "symmetry": "A′ (⊥ b)", "relative_intensity": 0, "raman_active": true, "kinetic_energy": "S 41%, Mg 41%, Se 18%"}, {"frequency_cm-1": 119, "symmetry": "A″ (∥ b)", "relative_intensity": 0, "raman_active": true, "kinetic_energy": "Mg 43%, S 40%, Se 17%"}, {"frequency_cm-1": 142, "symmetry": "A″ (∥ b)", "relative_intensity": 0, "raman_active": true, "kinetic_energy": "Se 35%, Mg 34%, S 31%"}, {"frequency_cm-1": 147, "symmetry": "A′ (⊥ b)", "relative_intensity": 0, "raman_active": true, "kinetic_energy": "Mg 40%, S 35%, Se 25%"}, {"frequency_cm-1": 158, "symmetry": "A′ (⊥ b)", "relative_intensity": 0, "raman_active": true, "kinetic_energy": "Mg 43%, S 37%, Se 20%"}, {"frequency_cm-1": 160, "symmetry": "A″ (∥ b)", "relative_intensity": 0, "raman_active": true, "kinetic_energy": "Mg 43%, S 38%, Se 19%"}, {"frequency_cm-1": 217, "symmetry": "A″ (∥ b)", "relative_intensity": 1, "raman_active": true, "kinetic_energy": "S 43%, Se 30%, Mg 28%"}, {"frequency_cm-1": 218, "symmetry": "A′ (⊥ b)", "relative_intensity": 4, "raman_active": true, "kinetic_energy": "S 45%, Se 29%, Mg 26%"}, {"frequency_cm-1": 228, "symmetry": "A′ (⊥ b)", "relative_intensity": 1, "raman_active": true, "kinetic_energy": "S 53%, Mg 27%, Se 21%"}, {"frequency_cm-1": 234, "symmetry": "A″ (∥ b)", "relative_intensity": 0, "raman_active": true, "kinetic_energy": "S 52%, Mg 29%, Se 19%"}, {"frequency_cm-1": 249, "symmetry": "A″ (∥ b)", "relative_intensity": 5, "raman_active": true, "kinetic_energy": "Mg 41%, S 40%, Se 19%", "motion": "stretches Mg–Se"}, {"frequency_cm-1": 274, "symmetry": "A′ (⊥ b)", "relative_intensity": 29, "raman_active": true, "kinetic_energy": "Mg 79%, Se 21%", "motion": "stretches Mg–Se"}, {"frequency_cm-1": 286, "symmetry": "A″ (∥ b)", "relative_intensity": 2, "raman_active": true, "kinetic_energy": "Mg 78%", "motion": "stretches Mg–Se"}, {"frequency_cm-1": 292, "symmetry": "A′ (⊥ b)", "relative_intensity": 33, "raman_active": true, "kinetic_energy": "Mg 84%", "motion": "stretches Mg–Se"}, {"frequency_cm-1": 296, "symmetry": "A′ (⊥ b)", "relative_intensity": 9, "raman_active": true, "kinetic_energy": "Mg 78%, S 16%", "motion": "stretches Mg–Se"}, {"frequency_cm-1": 296, "symmetry": "A″ (∥ b)", "relative_intensity": 38, "raman_active": true, "kinetic_energy": "Mg 65%, S 26%", "motion": "stretches Mg–Se"}, {"frequency_cm-1": 298, "symmetry": "A″ (∥ b)", "relative_intensity": 0, "raman_active": true, "kinetic_energy": "Mg 69%, S 29%"}, {"frequency_cm-1": 317, "symmetry": "A′ (⊥ b)", "relative_intensity": 9, "raman_active": true, "kinetic_energy": "Mg 61%, S 38%", "motion": "stretches Mg–S"}, {"frequency_cm-1": 317, "symmetry": "A″ (∥ b)", "relative_intensity": 18, "raman_active": true, "kinetic_energy": "Mg 67%, S 32%", "motion": "stretches Mg–S"}, {"frequency_cm-1": 320, "symmetry": "A″ (∥ b)", "relative_intensity": 5, "raman_active": true, "kinetic_energy": "Mg 66%, S 33%", "motion": "stretches Mg–S"}, {"frequency_cm-1": 323, "symmetry": "A′ (⊥ b)", "relative_intensity": 0, "raman_active": true, "kinetic_energy": "Mg 64%, S 35%", "motion": "stretches Mg–S"}, {"frequency_cm-1": 326, "symmetry": "A′ (⊥ b)", "relative_intensity": 100, "raman_active": true, "kinetic_energy": "Mg 57%, S 43%", "motion": "stretches Mg–S"}, {"frequency_cm-1": 327, "symmetry": "A″ (∥ b)", "relative_intensity": 0, "raman_active": true, "kinetic_energy": "Mg 59%, S 40%", "motion": "stretches Mg–S"}, {"frequency_cm-1": 332, "symmetry": "A″ (∥ b)", "relative_intensity": 9, "raman_active": true, "kinetic_energy": "Mg 72%, S 27%", "motion": "stretches Mg–S"}, {"frequency_cm-1": 332, "symmetry": "A′ (⊥ b)", "relative_intensity": 98, "raman_active": true, "kinetic_energy": "Mg 56%, S 44%", "motion": "stretches Mg–S"}, {"frequency_cm-1": 335, "symmetry": "A″ (∥ b)", "relative_intensity": 68, "raman_active": true, "kinetic_energy": "Mg 56%, S 44%", "motion": "stretches Mg–S"}, {"frequency_cm-1": 335, "symmetry": "A′ (⊥ b)", "relative_intensity": 2, "raman_active": true, "kinetic_energy": "Mg 59%, S 41%", "motion": "stretches Mg–S"}, {"frequency_cm-1": 339, "symmetry": "A′ (⊥ b)", "relative_intensity": 49, "raman_active": true, "kinetic_energy": "Mg 51%, S 49%", "motion": "stretches Mg–S"}, {"frequency_cm-1": 342, "symmetry": "A″ (∥ b)", "relative_intensity": 19, "raman_active": true, "kinetic_energy": "Mg 57%, S 43%", "motion": "stretches Mg–S"}]}, "structure": {"cell": {"a": 7.048, "b": 12.214, "c": 7.043, "beta": 109.4}, "sites": [["Mg", "4a", 0, 0.0828, 0], ["Mg", "4a", 0.0153, 0.2435, 0.5009], ["Mg", "4a", 0.0179, 0.4105, 0.013], ["Se", "4a", 0.3858, 0.0851, 0.1286], ["S", "4a", 0.3856, 0.2524, 0.6301], ["S", "4a", 0.3863, 0.4172, 0.1297]], "relaxed_in": "r²SCAN", "starting_structure": "a calculated one from the Alexandria database"}, "ground_state": {"method": "r²SCAN", "program": "dft", "energy_above_hull_meV_per_atom": 27, "magnetic_order": "none"}, "notes_on_the_results": {"notes": ["The second strongest line, at 332 cm⁻¹, is 98% as strong as the strongest, so a small error could make them change places.", "The Born charges, as means over directions and each element's atoms, are 1.90 for Mg, −1.79 for Se and −1.95 for S."]}, "run_times": {"this_property": ["r²SCAN DFPT Γ-point phonons, permittivity and Born charges with their ground state (12 atoms, 36 k-points, further k-points of its own for the field's response): 1.9 min on 4 vCPUs (AMD EPYC 9R45)."]}}